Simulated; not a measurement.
{"formula": "Ba2SrF6", "space_group": "Immm", "property": "lattice thermal conductivity", "of": {"temperature_K": 300}, "method": {"name": "the phonons' Boltzmann equation with three-phonon, four-phonon and isotope scattering, and wave-like tunnelling between branches, on forces from r²SCAN", "program": "The DFT code, phono3py 4.13 and FourPhonon 1.3, with our own scripts for the force constants", "known_error": "In our test of r²SCAN near 300 K on 44 crystals that are bonded in three dimensions, it lay typically 13% above single crystals' measured values and 50% above polycrystals', and one in ten was off by a factor of 2."}, "notes": ["Ba and Sr are ordered here on sites with like surroundings, over which a real sample may mix them at random. The conductivity is the ordered model's. Scattering by disorder is left out, so the disordered alloy's may be several times lower, above all where it mixes unlike masses.", "The conductivity is a mean over directions, for the perfect lattice as it is at 0 K, whether or not that survives to this temperature.", "The force constants were fitted to the forces in 132 randomly displaced supercells, with Born charges found by perturbation theory with r²SCAN.", "The strongest bonds set the cubic forces' share, which says little of a loosely held atom.", "The carriers' medians are weighted by the heat that each mode carries, and that of the free path needn't be the product of the other two. These medians follow whichever modes still carry the heat, so more scattering can raise them.", "Branches are counted from the lowest at each wavevector.", "The phonons' mesh has 1,170 wavevectors, and a listed mode's share of the heat is that of all its equivalent wavevectors together. The modes nearest Γ also stand for the longer waves that the mesh misses, so their shares, and those of the lowest frequencies, depend on the mesh.", "Tunnelling between branches is in the conductivity, and is left out of the shares of the heat and of the medians.", "Wavevectors q are in the reciprocal axes of the conventional cell.", "The remaining notes are on the crystal's structure and ground state.", "The gap of a halide in r²SCAN is typically 25 to 35% too narrow, by our tests."], "values": {"conductivity_W_per_m_K": 4.8, "conductivity_by_axis_W_per_m_K": {"a": 5.1, "b": 4.8, "c": 4.7}, "isotopically_pure_conductivity_W_per_m_K": 4.8, "conductivity_in_100_nm_grains_W_per_m_K": 3.2, "conductivity_by_axis_within_one_100_nm_grain_W_per_m_K": {"a": 3.4, "b": 3.0, "c": 3.0}, "frequency_below_which_heat_is_carried_in_100_nm_grains_cm-1": {"50%": 63, "90%": 169}, "percent_of_heat_by_the_lowest_three_branches_in_100_nm_grains": 67, "lattice_thermal_diffusivity_mm2_per_s": 2.3, "isochoric_heat_capacity_MJ_per_m3_K": 2.06, "heat_carriers": {"median_free_path_nm": 42, "median_speed_km_per_s": 2.3, "median_lifetime_ps": 15, "percent_of_heat_capacity_that_carries_half_the_heat": 0.9}, "frequency_below_which_heat_is_carried_cm-1": {"50%": 46, "90%": 120}, "percent_of_heat_by_frequency_cm-1": {"0 to 20": 11, "20 to 40": 32, "40 to 60": 20, "60 to 80": 15, "80 to 100": 8, "100 to 120": 5, "120 to 140": 2, "140 to 160": 1, "160 to 180": 1, "180 to 200": 1, "over 200": 5}, "percent_of_heat_by_branch": {"1": 23, "2": 27, "3": 29, "4": 4, "5": 3, "6": 3, "7 to 27": 11}, "modes_that_carry_the_most_heat": [{"branch": 3, "at": "q = (0, 1/9, 0)", "equivalent_wavevectors": 2, "frequency_cm-1": 28, "speed_km_per_s": 4.6, "lifetime_ps": 100, "percent_of_heat": 4.0}, {"branch": 3, "at": "q = (1/13, 0, 1/5)", "equivalent_wavevectors": 4, "frequency_cm-1": 36, "speed_km_per_s": 4.5, "lifetime_ps": 50, "percent_of_heat": 2.9}, {"branch": 2, "at": "q = (1/13, 0, 0)", "equivalent_wavevectors": 2, "frequency_cm-1": 15, "speed_km_per_s": 2.4, "lifetime_ps": 210, "percent_of_heat": 2.2}, {"branch": 3, "at": "q = (0, 1/9, 1/5)", "equivalent_wavevectors": 4, "frequency_cm-1": 37, "speed_km_per_s": 4.6, "lifetime_ps": 34, "percent_of_heat": 2.1}, {"branch": 3, "at": "q = (1/13, 1/9, 1/5)", "equivalent_wavevectors": 8, "frequency_cm-1": 46, "speed_km_per_s": 4.4, "lifetime_ps": 20, "percent_of_heat": 2.0}, {"branch": 2, "at": "q = (0, 0, 1/5)", "equivalent_wavevectors": 2, "frequency_cm-1": 12, "speed_km_per_s": 2.4, "lifetime_ps": 240, "percent_of_heat": 2.0}, {"branch": 3, "at": "q = (0, 0, 1/5)", "equivalent_wavevectors": 2, "frequency_cm-1": 24, "speed_km_per_s": 4.5, "lifetime_ps": 66, "percent_of_heat": 2.0}, {"branch": 2, "at": "q = (1/13, 1/9, 1/5)", "equivalent_wavevectors": 8, "frequency_cm-1": 24, "speed_km_per_s": 2.4, "lifetime_ps": 61, "percent_of_heat": 1.8}], "heat_capacity_weighted_anharmonic_linewidth_percent_of_frequency": 3.1, "cubic_forces_at_classical_thermal_displacements_percent_of_harmonic": 23, "four_phonon_percent_of_heat_carrying_phonons_scattering": 7, "tunnelling_percent_of_conductivity": 5}, "structure": {"cell": {"a": 4.285, "b": 6.078, "c": 12.823}, "sites": [["Ba", "4i", 0, 0, 0.3352], ["Sr", "2a", 0, 0, 0], ["F", "4h", 0, 0.2662, 0.5], ["F", "8l", 0, 0.2416, 0.1601]], "relaxed_in": "r²SCAN", "starting_structure": "a calculated one from the Alexandria database"}, "ground_state": {"method": "r²SCAN", "program": "dft", "energy_above_hull_meV_per_atom": 12, "magnetic_order": "none"}, "notes_on_the_results": {"notes": ["The conductivity would be 8% higher without four-phonon scattering, and unchanged in the relaxation-time approximation.", "Our own correction for the longest sound waves, which phono3py's mesh samples poorly, gives 12% of the conductivity.", "The grains' walls are taken to scatter every phonon. The conductivity in grains includes 0.26 W/(m K) of tunnelling, which was calculated again with the walls' scattering added to the modes' widths. The values by axis within one grain include tunnelling.", "Tunnelling isn't calculated again for the mean values without four-phonon scattering and with one isotope of each element, but is held at 0.26 W/(m K).", "By the fitted force constants, the lowest optical mode at Γ is 83 cm⁻¹, moving the atoms mostly along a, with 93% of its kinetic energy on Ba; and the lowest mode of the waves that double the cell, at the zone-boundary point q = (0, 0, 1), is 56 cm⁻¹, moving the atoms mostly along a, with 46% of its kinetic energy on Ba, 35% on Sr and 18% on F. A mode can be low because its atoms are heavy, so these shares needn't show which atom is held most loosely.", "A separate calculation of its harmonic spectrum, by frozen waves, found no imaginary mode at its own wavevectors."]}, "run_times": {"this_property": ["Drawing of randomly displaced supercells: 2 s on 4 vCPUs (AMD EPYC).", "r²SCAN single point, 126 runs: from 7 s (36 atoms, 3 k-points) to 25 s (45 atoms, 6 k-points) on 4 vCPUs (AMD EPYC), summing to 31 min.", "r²SCAN single point, 10 runs (45 atoms): from 6 s to 10 s (both of those: 2×2×2 k-mesh) on 16 vCPUs (AMD EPYC), summing to 78 s.", "r²SCAN DFPT permittivity and Born charges with their ground state (9 atoms, 72 k-points, further k-points of its own for the field's response): 10 s on 16 vCPUs (AMD EPYC).", "phono3py and FourPhonon, phonon Boltzmann transport with three-phonon scattering and randomly sampled four-phonon processes, after a fit of force constants to given forces (9 atoms, 1,170 three-phonon q-points): 4.5 min on 16 vCPUs (AMD EPYC).", "Together these used 3.6 vCPU-hours."]}}